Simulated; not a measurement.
{"formula": "BaAg2ZrS4", "space_group": "I222", "property": "Seebeck coefficient against doping and temperature", "of": {"carriers": "electrons"}, "method": {"name": "Boltzmann equation at a constant relaxation time, on r²SCAN's bands with spin–orbit coupling and without rVV10", "program": "The DFT code and BoltzTraP2 26.3.1", "known_error": "In our only tests with gaps over 1 eV in r²SCAN, on three oxides and TiCoSb, whose gaps reach 2.2 eV, it fell short of all 14 measured coefficients, typically by a third."}, "notes": ["BoltzTraP2 interpolated the bands from 150 k-points that symmetry leaves distinct, and misses further points near the edges by about 1 meV.", "Each mass is that of one parabolic band with as many electrons and the same conductivity or Seebeck coefficient.", "The values without an axis are for grains of all orientations side by side.", "While one sign of carrier conducts, the coefficient depends on how the relaxation time changes with energy, and not on its length. The second set of values has scattering in proportion to the density of states, which in doped crystals missed measurements by more, nearly always falling short, and sometimes had the wrong sign.", "The highest power factor is sought among the dopings of 10¹⁷ to 10²¹ per cm³ that give the coefficient the carriers' own sign, and leave the Fermi level within 0.5 eV of the gap.", "Doping only moves the Fermi level in the static crystal's bands, which is crude at 10²¹ per cm³. Phonon drag and polarons are left out, and whether the crystal can be so doped or so heated isn't calculated.", "The remaining notes are on the crystal's structure and ground state.", "r²SCAN+rVV10 puts Cu's and Ag's filled d levels too high, so such a compound's gap is typically 0.6 to 1.1 eV too narrow, and can close."], "caution": "Some of these results are doubtful; see the notes after them.", "structure": {"cell": {"a": 6.613, "b": 7.245, "c": 8.259}, "sites": [["Ag", "4i", 0, 0, 0.3257], ["Ba", "2b", 0.5, 0, 0], ["Zr", "2d", 0, 0.5, 0], ["S", "8k", 0.1997, 0.3009, 0.1729]], "relaxed_in": "r²SCAN+rVV10", "starting_structure": "a calculated one from the Alexandria database"}, "values": {"net_doping_per_cm3": [1e+18, 1e+19, 1e+20, 1e+21], "seebeck_coefficient_microvolt_per_K": {"300 K": [-522, -326, -148, -55], "600 K": [-629, -432, -242, -102], "900 K": [-655, -501, -308, -140]}, "seebeck_coefficient_with_scattering_by_density_of_states_microvolt_per_K": {"300 K": [-460, -266, -96, 20], "600 K": [-553, -355, -165, -8], "900 K": [-391, -414, -221, -46]}, "seebeck_coefficient_by_axis_microvolt_per_K": {"a": {"300 K": [-521, -325, -146, -39], "600 K": [-620, -422, -231, -82], "900 K": [-654, -486, -292, -122]}, "b": {"300 K": [-521, -325, -146, -50], "600 K": [-624, -426, -236, -92], "900 K": [-624, -492, -299, -129]}, "c": {"300 K": [-524, -328, -151, -74], "600 K": [-644, -447, -260, -127], "900 K": [-670, -523, -330, -161]}}, "conductivity_over_relaxation_time_1e18_per_ohm_m_s": {"300 K": [0.035, 0.35, 3.3, 21], "600 K": [0.028, 0.28, 2.6, 18], "900 K": [0.021, 0.2, 1.9, 15]}, "conductivity_over_relaxation_time_by_axis_1e18_per_ohm_m_s": {"a": {"300 K": [0.05, 0.5, 4.7, 27], "600 K": [0.038, 0.38, 3.6, 22], "900 K": [0.027, 0.26, 2.5, 17]}, "b": {"300 K": [0.02, 0.2, 1.9, 12], "600 K": [0.016, 0.16, 1.5, 9.6], "900 K": [0.012, 0.11, 1.1, 7.6]}, "c": {"300 K": [0.035, 0.34, 3.3, 25], "600 K": [0.029, 0.29, 2.8, 22], "900 K": [0.024, 0.23, 2.3, 19]}}, "undoped_seebeck_coefficient_microvolt_per_K": {"600 K": 335, "900 K": 302}, "undoped_seebeck_coefficient_with_scattering_by_density_of_states_microvolt_per_K": {"600 K": 827, "900 K": 593}, "undoped_seebeck_coefficient_by_axis_microvolt_per_K": {"a": {"600 K": 83, "900 K": 171}, "b": {"600 K": 505, "900 K": 428}, "c": {"600 K": 442, "900 K": 327}}, "undoped_conductivity_over_relaxation_time_1e18_per_ohm_m_s": {"600 K": 0.00012, "900 K": 0.0077}, "undoped_conductivity_over_relaxation_time_by_axis_1e18_per_ohm_m_s": {"a": {"600 K": 0.00012, "900 K": 0.0076}, "b": {"600 K": 8.9e-05, "900 K": 0.0059}, "c": {"600 K": 0.00015, "900 K": 0.0097}}, "undoped_carriers_of_each_sign_per_cm3": {"600 K": 1400000000000000.0, "900 K": 1e+17}, "fermi_level_above_the_conduction_band_bottom_eV": {"300 K": [-0.09, -0.03, 0.05, 0.21], "600 K": [-0.25, -0.13, 0.0, 0.18], "900 K": [-0.44, -0.26, -0.08, 0.13]}, "conductivity_mass_in_electron_masses": {"300 K": [0.81, 0.81, 0.86, 1.3], "600 K": [1.0, 1.0, 1.1, 1.6], "900 K": [1.4, 1.4, 1.5, 1.9]}, "seebeck_mass_in_electron_masses": {"300 K": [1.2, 1.3, 1.3, 1.8], "600 K": [1.4, 1.4, 1.5, 1.9], "900 K": [1.6, 1.7, 1.7, 1.8]}, "highest_power_factor_over_relaxation_time_1e10_W_per_m_K2_s": {"300 K": 7.2, "600 K": 20, "900 K": 29}, "doping_at_that_power_factor_per_cm3": {"300 K": 1e+20, "600 K": 5e+20, "900 K": 7e+20}, "seebeck_coefficient_at_that_power_factor_microvolt_per_K": {"300 K": -138, "600 K": -136, "900 K": -164}, "gap_of_these_bands_eV": 1.09}, "ground_state": {"method": "r²SCAN+rVV10", "program": "dft", "energy_above_hull_meV_per_atom": 71, "magnetic_order": "none"}, "notes_on_the_results": {"notes": ["The undoped crystal's own electrons and holes change the coefficient by 10 μV/K or more up to 10¹⁸ per cm³ at 900 K, and the second set's often at heavier doping and lower temperature too. Those values hang on the gap, and on giving electrons and holes the same relaxation time. r²SCAN usually makes a gap too narrow. HSE06 gives these bands a gap of 1.59 eV.", "The bands have a gap of 1.09 eV, against a gap of 1.10 eV without spin–orbit coupling.", "Within 0.3 eV of their bottom, the conduction bands have minima at a point near k = (0.65, 0.01, 0) (2 valleys), at Γ (one valley, 0.18 eV higher), at the zone-boundary point k = (0, 0, 1) (one valley, 0.21 eV higher) and at a point near k = (0.14, 0, 1) (2 valleys, in one spin–orbit branch, 0.28 eV higher). Here k is in the reciprocal axes of the conventional cell. Valleys with a barrier of under 15 meV between them count as one. Where the coupling parts the spins, a valley that is named for a point may lie beside it.", "The undoped values hang on the gap, and the coefficient above all on the assumption that electrons and holes have the same relaxation time. At 600 K they hold only for a perfect crystal, since a real one's defects can outnumber so few carriers. At 600 K the coefficient can be tens of μV/K off, since the sums count no state over 18 kT from the Fermi level. At 300 K the gap is too wide for the sums to give them."]}, "run_times": {"this_property": ["r²SCAN single point, 2 runs (8 atoms): 8 s (4×4×4 k-mesh) and 13 s (192 k-points) on 4 vCPUs (AMD EPYC).", "r²SCAN single point with band energies, 3 runs (8 atoms, 4×4×4 k-mesh): from 10 s (bands at 12 k-points) to 18 s (bands at 70 k-points) on 4 vCPUs (AMD EPYC), summing to 43 s.", "r²SCAN+SOC single point with band energies, 3 runs (8 atoms, 4×4×4 k-mesh): from 8 s (bands at 38 k-points) to 71 s (bands at 97 k-points) on 16 vCPUs, summing to 90 s.", "BoltzTraP2, band interpolation and Boltzmann transport (8 atoms, 12 bands, 150 irreducible k-points): 5 s on 4 vCPUs (AMD EPYC).", "BoltzTraP2, band interpolation and search for valleys (8 atoms, 12 bands, 150 irreducible k-points): 3 s on 4 vCPUs (AMD EPYC).", "Together these used 29 vCPU-minutes."]}}